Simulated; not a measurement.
{"formula": "ZrZn2", "space_group": "Fd-3m", "property": "sound speeds, the Debye temperature, and rough estimates of the thermal conductivity", "method": {"name": "Christoffel's equation for sound, starting from the crystal as relaxed in vdW-DF-cx", "program": "VASP 6.6.1", "run_in": "vdW-DF-cx", "by_quantity": ["Debye temperature, longitudinal speed of sound, transverse speed of sound: vdW-DF-cx, from the elastic constants"], "in_general": "The elastic constants, from strained cells in the ground state's own method, give the speeds and the Debye temperature. Cahill's model gives the conductivity of a glass, and Slack's formula a rough one for the crystal, with no scattering calculated and the anharmonicity guessed from Poisson's ratio. In our test on 51 measured crystals, with r²SCAN's elastic constants, Slack's was typically off by a factor of 2.6, either way. The ground state's own program gives the stresses. Our own scripts fit the elastic constants to them, and apply the published formulas."}, "structure": {"origin_choice": 2, "cell": {"a": 7.302}, "sites": [["Zr", "8a", 0.125, 0.125, 0.125], ["Zn", "16d", 0.5, 0.5, 0.5]], "relaxed_in": "vdW-DF-cx", "starting_structure": "a measured one from the Crystallography Open Database"}, "values": {"longitudinal_sound_speed_of_a_polycrystal_in_km/s": 5.16, "shear_sound_speed_of_a_polycrystal_in_km/s": 2.91, "Debye_mean_of_the_sound_speeds_in_km/s": 3.24, "highest_sound_speed_in_any_direction_in_km/s": 5.18, "lowest_sound_speed_in_any_direction_in_km/s": 2.89, "acoustic_impedance_of_a_polycrystal_in_MRayl": 39.1, "Debye_temperature_from_the_elastic_constants_in_K": 381, "least_lattice_thermal_conductivity_at_300_K_by_Cahill's_model_in_W/(m_K)": 0.86, "lattice_thermal_conductivity_at_300_K_by_Slack's_formula_in_W/(m_K)": null}, "notes_on_the_results": {"notes": ["Sound, from the elastic constants by VASP's vdW-DF-cx: in a polycrystal 5.16 km/s lengthwise and 2.91 in shear, from a bulk modulus of 116 GPa, a shear modulus of 64.2 GPa and a density of 7.57 g/cm³. Its acoustic impedance is 39.1 MRayl.", "The three waves' speeds in km/s are 5.15, 2.93 and 2.93 along a. Over all directions they range from 2.89 to 5.18.", "Debye temperature: 381 K, from a mean speed of 3.24 km/s, which is over the single crystal's directions and weights the slowest waves most.", "Cahill's model gives 0.86 W/(m K) at 300 K for the conductivity that its lattice would have as a glass, which is roughly the least that it could have.", "In vdW-DF-cx it is a metal, whose electrons carry and scatter heat, so Slack's estimate is left out."]}, "run_times": {"this_calculation": ["The learned potential PET-OMat, finite-difference Hessian to precondition DFT's relaxation, 3 runs (6 atoms): 1 to 11 s each on 4 vCPUs (AMD EPYC), summing to 22 s.", "VASP, vdW-DF-cx relaxation in a fixed cell for the elastic constants, 3 runs (6 atoms, 13×13×13 k-mesh, spin-polarised): from 2.0 min (1 step) to 12 min (3 steps) on 16 vCPUs, summing to 26 min.", "Together these used 6.9 vCPU-hours."]}}